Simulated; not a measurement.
{"formula": "Rb3Mg2HgCl9", "space_group": "P-3m1", "property": "spin–orbit splittings at the band edges", "method": {"name": "r²SCAN with spin–orbit coupling", "program": "dft", "known_error": "In our tests on 11 semiconductors with no atom heavier than tellurium, r²SCAN's split-off energies were typically 5% under the measured ones (in Carrier and Wei, arXiv:cond-mat/0403409), while its gaps are usually too narrow, and its spin splittings have had only one test against measurement (Sakano et al., arXiv:1205.3005)."}, "notes": ["The bands, and so the gap, were made self-consistent with spin–orbit coupling, with no atom moved.", "The crystal has an inversion, which with time reversal keeps every level twofold, so no band's spins are split.", "The remaining notes are on the crystal's structure and ground state.", "The gap of a halide in r²SCAN+rVV10 is typically 25 to 35% too narrow, by our tests."], "structure": {"cell": {"a": 7.156, "c": 8.788}, "sites": [["Rb", "1a", 0, 0, 0], ["Rb", "2d", "1/3", "2/3", 0.3366], ["Mg", "2d", "1/3", "2/3", 0.8429], ["Hg", "1b", 0, 0, 0.5], ["Cl", "3e", 0.5, 0, 0], ["Cl", "6i", 0.1719, 0.8281, 0.6752]], "relaxed_in": "r²SCAN+rVV10", "starting_structure": "a calculated one from the Alexandria database"}, "values": {"r²SCAN_gap_without_the_coupling_eV": 2.79, "r²SCAN_gap_with_the_coupling_eV": 2.74, "valence_top_at": "A", "conduction_bottom_at": "Γ", "valence_spin_splitting_meV": 0, "valence_spin_splitting_coefficient_α_eV_Å": 0, "conduction_spin_splitting_meV": 0, "conduction_spin_splitting_coefficient_α_eV_Å": 0}, "ground_state": {"method": "r²SCAN+rVV10", "program": "dft", "energy_above_hull_meV_per_atom": 24, "magnetic_order": "none"}, "notes_on_the_results": {"notes": ["Without the coupling, neither edge is a threefold level that lies clear of the other bands, so no split-off energy is given."]}, "run_times": {"this_property": ["r²SCAN single point, 2 runs (15 atoms): 8 s (36 k-points) and 15 s (135 k-points) on 4 vCPUs (Intel Xeon).", "r²SCAN single point with band energies, 2 runs (15 atoms, 36 k-points): 12 s (bands at 12 k-points) and 15 s (bands at 25 k-points) on 4 vCPUs (Intel Xeon).", "r²SCAN+SOC single point with band energies (15 atoms, 36 k-points, with a search for the band edges over many further k-points): 14 s on 16 vCPUs (Intel Xeon).", "Together these used 7.1 vCPU-minutes."]}}